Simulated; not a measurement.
{"formula": "BaAgTeF", "space_group": "P4/nmm", "property": "effective masses", "method": {"name": "r²SCAN+rVV10 without spin–orbit coupling or phonons, as the bare bands' conductivity masses, averaged over each edge's carriers at 300 K", "program": "The DFT code and BoltzTraP2 26.3.1", "known_error": "In our tests against HSE06 with spin–orbit coupling, r²SCAN's mean masses were 8% off for the electrons of 12 semiconductors and 13% off for the holes of nine, which were mostly too light."}, "notes": ["A carrier's mass is the harmonic mean over directions.", "The distance to the next band is the least at one k-point, among the states within 0.1 eV of the edge.", "Spin–orbit coupling on its heavy atoms can change the masses markedly.", "Spin–orbit coupling splits a degenerate valence top, and can make the holes' density-of-states mass lighter.", "The remaining notes are on the crystal's structure and ground state.", "r²SCAN+rVV10 puts Cu's and Ag's filled d levels too high, so such a compound's gap is typically 0.6 to 1.1 eV too narrow, and can close.", "With spin–orbit coupling a gap in r²SCAN+rVV10 is usually too narrow, so it needn't be nearer the real one than the gap without."], "values": {"electron_mass_mₑ": 0.33, "electron_masses_by_direction_mₑ": {"in the ab plane": 0.3, "along c": 0.39}, "electron_density_of_states_mass_mₑ": 0.31, "effective_density_of_conduction_states_at_300_K_per_cm3": 4.4e+18, "conduction_bottom_at": "Γ", "distance_to_the_next_conduction_band_eV": 0.16, "hole_mass_mₑ": 0.69, "hole_masses_by_direction_mₑ": {"in the ab plane": 0.46, "along c": 41}, "hole_density_of_states_mass_mₑ": 2.5, "effective_density_of_valence_states_at_300_K_per_cm3": 9.6e+19, "valence_top_at": "Γ", "distance_to_the_next_valence_band_eV": 0.0}, "structure": {"origin_choice": 2, "cell": {"a": 4.529, "c": 9.545}, "sites": [["Ag", "2a", 0.75, 0.25, 0], ["Ba", "2c", 0.25, 0.25, 0.3538], ["Te", "2c", 0.25, 0.25, 0.8129], ["F", "2b", 0.75, 0.25, 0.5]], "relaxed_in": "r²SCAN+rVV10", "starting_structure": "a calculated one from the Materials Project"}, "ground_state": {"method": "r²SCAN+rVV10", "program": "dft", "energy_above_hull_meV_per_atom": 0, "magnetic_order": "none"}, "notes_on_the_results": {"notes": ["Two bands meet at the valence top."]}, "run_times": {"this_property": ["r²SCAN+rVV10 single point with band energies, 3 runs (8 atoms, 75 k-points): from 9 s (bands at 1 k-point) to 17 s (bands at 85 k-points) on 4 vCPUs (Intel Xeon), summing to 39 s.", "r²SCAN+rVV10 single point with band energies, 4 runs (8 atoms, 75 k-points): from 14 s (bands at 208 k-points) to 25 s (bands at 251 k-points) on 16 vCPUs, summing to 76 s.", "BoltzTraP2, band interpolation and Boltzmann transport (8 atoms, 4 bands, 556 irreducible k-points): 17 s on 4 vCPUs (Intel Xeon).", "Together these used 24 vCPU-minutes."]}}